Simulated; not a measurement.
{"formula": "Ag2HgGeTe4", "space_group": "I-42m", "property": "relaxed structure and formation energy", "method": {"name": "r²SCAN+rVV10", "program": "dft", "known_error": "On compounds with a large volume per atom in our tests, it missed measured formation enthalpies by 0.06 eV per atom and volumes by 1.7% on average. Its competing phases and elements may have used any of our builds. Put on one zero, their energies agreed within 0.13 meV per atom in nine of ten, but about one magnetic run in fifty ended in another state."}, "notes": ["A learned potential took the relaxation's first steps, and DFT finished it. No distortion of lower symmetry was looked for, except any that an order of spins or orbitals brings, so the crystal may be unstable against one.", "The values with spin–orbit coupling rest on a further run, with no atom moved. All the others leave it out.", "The hull is built from a list of measured and predicted phases of these elements, in the same method. Most of those were relaxed by a learned potential and then loosely by DFT, which in a few left the potential's cell as it was.", "In our tests the cohesive energies of 22 transition metals missed by 0.4 eV per atom on average, and a compound carries its elements' errors in proportion.", "r²SCAN+rVV10 puts Cu's and Ag's filled d levels too high, so such a compound's gap is typically 0.6 to 1.1 eV too narrow, and can close."], "caution": "Some of these results are doubtful; see the notes after them.", "values": {"formation_energy_eV_per_atom": -0.084, "energy_above_hull_meV_per_atom": 12, "cohesive_energy_eV_per_atom": 2.73, "band_gap_eV": 0.0, "states_at_fermi_level_per_eV_per_atom": 0.016, "unenhanced_sommerfeld_coefficient_mJ_per_K2_per_mol_of_atoms": 0.04, "density_g_per_cm3": 6.56, "volume_Å3_per_atom": 31.64, "magnetic_order": "none", "formation_energy_with_spin_orbit_eV_per_atom": -0.085, "band_gap_with_spin_orbit_eV": 0.0, "states_at_fermi_level_with_spin_orbit_per_eV_per_atom": 0.02, "dimensions_of_bonding": 3, "is_polar": false, "nearest_neighbours_Å": {"Ge–Te": 2.62, "Ag–Te": 2.74, "Hg–Te": 2.86}, "neighbours": {"Ag": "4 Te at 2.74 Å [AgTe₄ tetrahedron]", "Hg": "4 Te at 2.86 Å [HgTe₄ tetrahedron]", "Ge": "4 Te at 2.62 Å [GeTe₄ tetrahedron]", "Te": "1 Ge at 2.62 Å, 2 Ag at 2.74 Å and 1 Hg at 2.86 Å"}, "lowest_mixture_of_other_formulas": [{"formula": "Ag8GeTe6", "space_group": "Pna2_1", "share_of_atoms": 0.469, "formation_energy_eV_per_atom": -0.076, "structure_is_by_analogy": true}, {"formula": "Hg2GeTe4", "space_group": "I-4", "share_of_atoms": 0.438, "formation_energy_eV_per_atom": -0.128, "structure_is_by_analogy": true}, {"formula": "GeTe", "space_group": "R-3m", "share_of_atoms": 0.062, "formation_energy_eV_per_atom": -0.069, "structure_is_from": "Alexandria"}, {"formula": "Te", "share_of_atoms": 0.031}], "energy_above_that_mixture_meV_per_atom": 12}, "structure": {"cell": {"a": 6.333, "c": 12.622}, "sites": [["Ag", "4d", 0, 0.5, 0.25], ["Hg", "2a", 0, 0, 0], ["Ge", "2b", 0, 0, 0.5], ["Te", "8i", 0.2333, 0.2333, 0.3751]], "relaxed_in": "r²SCAN+rVV10", "before_relaxation": {"source": "a calculated one from the Alexandria database", "space_group": "I-42m", "cell": {"a": 6.456, "c": 12.749}, "sites": [["Ag", "4d", 0, 0.5, 0.25], ["Hg", "2a", 0, 0, 0], ["Ge", "2b", 0, 0, 0.5], ["Te", "8i", 0.2328, 0.2328, 0.3743]]}}, "notes_on_the_results": {"notes": ["The states at the Fermi level are averaged over about 0.1 eV. The mesh of k-points doesn't resolve so few, so they and the Sommerfeld coefficient are only rough.", "Through its 4 Te, Ag shares corners with 4 Ag (Ag–Te–Ag 109°), 4 Hg and 4 Ge. Through its 4 Te, Hg shares corners with 8 Ag and 4 Ge. Through its 4 Te, Ge shares corners with 8 Ag and 4 Hg.", "The formation energy is relative to fcc Ag, solid Hg, diamond Ge and trigonal Te.", "Another structure of this formula, one from our own calculations in space group I-4, lies 4 meV per atom below the crystal, which counts as a tie, and has nearly the same volume.", "No lower state came from starting with parallel spins.", "Any gap is under 0.05 eV, as the valence and conduction bands touch or nearly do. They are at most 0.01 eV apart.", "With spin–orbit coupling it has no gap, as the valence and conduction bands overlap by at least 0.10 eV. Without it there is none, as they touch."]}, "run_times": {"relaxation_and_ground_state": ["The learned potential PET-MAD, first guess at the structure, which DFT may not use (8 atoms): 14 s on 4 vCPUs (Intel Xeon).", "r²SCAN+rVV10 single point, 5 runs (8 atoms): from 9 s (32 k-points, spin-polarised) to 20 s (147 k-points, spin-polarised, light settings) on 4 vCPUs (AMD EPYC), summing to 78 s.", "r²SCAN+rVV10 relaxation (8 atoms, 147 k-points, 5 steps): 13 s on 16 vCPUs (AMD EPYC).", "r²SCAN+rVV10 single point with band energies, 2 runs (8 atoms, 200 k-points): 13 s (bands at 100 k-points) and 23 s (bands at 278 k-points) on 16 vCPUs (AMD EPYC).", "r²SCAN+rVV10 single point with band energies (8 atoms, 200 k-points, bands at 7 k-points): 16 s on 4 vCPUs (AMD EPYC).", "r²SCAN+rVV10 single point with density of states (8 atoms, 75 k-points, 600-point k-mesh for the density of states): 37 s on 4 vCPUs (AMD EPYC).", "r²SCAN+rVV10+SOC single point with density of states (8 atoms, 75 k-points, 600-point k-mesh for the density of states): 74 s on 16 vCPUs (AMD EPYC).", "r²SCAN+rVV10+SOC single point with band energies (8 atoms, 75 k-points, bands at 9 k-points): 14 s on 16 vCPUs (AMD EPYC).", "Together these used 46 vCPU-minutes."]}}